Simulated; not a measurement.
{"formula": "Pd8AlSb2", "space_group": "C2/m", "property": "orbital make-up of the electronic states", "method": {"name": "r²SCAN, with Löwdin's projections of the states", "program": "our DFT code", "known_error": "In our tests on 61 crystals, our DFT code and VASP agreed within 0.05 eV on a centre and 1 point on a share nine times in ten, but another choice of orbitals often changes a share by 10 to 60% of itself, and typically moves a centre by 0.1 eV, or by 0.3 for an early metal's d and 0.7 for a metal's p."}, "notes": ["Our DFT code projects the states on free atoms' orbitals, made orthogonal by Löwdin's method, and our own script averages over energy, so counts and shares are approximate.", "A shell's centre is the mean energy of the middle 80% of its filled states, over all its element's atoms, and its marks are the means around their 10% and 90% points. Its count includes its share of the bonds, so a formally empty shell has one too.", "Energies are from the Fermi level, and states are counted down to −12 eV, or −17 for Al 3p, Sb 5s and Sb 5p. A shell may have gaps between its marks, so its centre is a mean and needn't be a level. Weight in a distant band can pull a mark far out, and the centre too.", "Densities of states are of both spins, and are converged to about 5%, except beside narrow peaks and in dips. Those at the Fermi level are averaged over about 0.1 eV, so beside a steep edge they take in its tail.", "The rest of the states lies in shells that aren't named, such as most elements' outer s, or in no orbital, as between the atoms. Most metals' empty p shells aren't projected on, so their neighbours' counts and shares take in part of that weight.", "These states are calculated without spin–orbit coupling, which would split Sb 5p."], "values": {"filled_shells": {"Pd 4d": {"electrons_per_atom": 9.4, "centre_eV": -2.94, "lower_mark_eV": -5.0, "upper_mark_eV": -1.3}, "Al 3p": {"electrons_per_atom": 2.1, "centre_eV": -3.56, "lower_mark_eV": -5.7, "upper_mark_eV": -0.6}, "Sb 5s": {"electrons_per_atom": 1.5, "centre_eV": -10.25, "lower_mark_eV": -11.4, "upper_mark_eV": -2.7}, "Sb 5p": {"electrons_per_atom": 3.2, "centre_eV": -4.47, "lower_mark_eV": -6.2, "upper_mark_eV": -0.8}}, "states_at_the_fermi_level_per_eV_per_atom": 0.34, "mean_states_per_eV_per_atom_in_ranges_from_the_fermi_level": {"−1.5 to 0 eV": 0.82, "−0.3 to 0 eV": 0.38, "0 to 0.3 eV": 0.36, "0 to 1.5 eV": 0.31}, "shares_at_the_fermi_level_percent": {"Pd 4d": 50, "Sb 5p": 23, "Al 3p": 9, "Sb 5s": 3, "the rest": 16}, "states_at_the_fermi_level_per_eV_per_atom_of_its_element": {"Pd 4d": 0.24, "Al 3p": 0.32, "Sb 5s": 0.054, "Sb 5p": 0.43}}, "structure": {"cell": {"a": 14.222, "b": 4.252, "c": 6.45, "beta": 113.35}, "sites": [["Pd", "4i", 0.0892, 0, 0.4333], ["Pd", "4i", 0.1669, 0, 0.9365], ["Pd", "4i", 0.3185, 0, 0.7417], ["Pd", "4i", 0.4736, 0, 0.1948], ["Al", "2a", 0, 0, 0], ["Sb", "4i", 0.3223, 0, 0.3304]], "relaxed_in": "r²SCAN", "starting_structure": "a calculated one from the Alexandria database"}, "ground_state": {"method": "r²SCAN", "program": "our DFT code", "energy_above_hull_meV_per_atom": 41, "magnetic_order": "none"}, "notes_on_the_results": {"notes": ["Within 1.5 eV of the Fermi level the density of states, per eV and atom and averaged over about 0.1 eV, is highest (1.55) at the lower end of that range. Within 1.5 eV of the Fermi level it is lowest (0.27) at +1.00 eV."]}, "run_times": {"this_property": ["Our DFT code, r²SCAN single point with density of states (11 atoms, 486 k-points, 2,816-point k-mesh for the density of states): 2.2 min on 16 vCPUs (Intel Xeon)."]}}